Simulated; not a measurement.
{"material": "amorphous Zr₀.₆Si₀.₄O₂ on 4H-SiC", "family": "amorphous insulators on GaN and silicon carbide", "design": {"channel": "4H-SiC", "host": "Zr", "guest": "Si", "share": 0.4, "nitrogen": 0}, "what": "one cell of amorphous Zr₀.₆Si₀.₄O₂", "formula": "Zr21O70Si14", "method": "Quenched from the melt with the learned potential PET-MAD, which also gave the vibrations, and relaxed with its cell in r²SCAN (our DFT code). The gap with vibrations is from one snapshot, so its difference from the gap at rest is noisy. A gap is at Γ. It passes over one filled level for every 20 anions, and up to as many empty ones that are spread over fewer than ten atoms. The optical permittivity is from r²SCAN in VASP.", "check_against_measurements": {"summary": "Barriers for holes were compared with 18 photoemission values from three groups, mostly of simple oxides on GaN. A change of insulator within one group's values was 0.63 eV off, against 1.03 eV for predicting no change, but among the metal oxides alone it was hardly better than predicting no change. Barriers for electrons failed the same check (1.6 eV off, no better than no change), and oxynitrides, the interface's own dipole and the other properties are unchecked.", "properties": {"barrier for holes": {"bar": "missed, with an error in a change of 0.63 eV, where 0.5 was allowed and predicting no change gives 1.03", "least_change_taken_as_resolved": "0.65 eV"}}, "failed": {"barrier for electrons": "an error in a change of 1.63 eV, against a bar of 0.50 and 1.60 for predicting no change"}}, "known_limit": "Against 12 measured cases on GaN and SiC, ten of this method's conduction edges were within about 0.8 eV, as often high as low. MgO's was about 3 eV too low, and that of an oxide of Al and Ti 1.5 eV too high. So a change in the barrier for electrons between insulators was no better than predicting none.", "caveats": ["By our own rule, a cell is partly crystallised if its cations' strongest Bragg peak is over half a perfect crystal's. Glassy ones have 0.15 to 0.4 of it, and some lie between.", "The hybrid's gaps of these glasses can miss those of real films by about 2 eV either way. Silica's is 9.9 eV against a measured 8.9 (Afanas'ev and Stesmans, 2000), and MgO's barriers on GaN are 2.3 eV for holes and 0.1 for electrons, against a measured 1.2 and 2.8 (Supardan and colleagues, 2019)."], "quench_ps": 13.8, "partly_crystallised": false, "density_g_cm3": 3.734, "optical_permittivity_zz": 3.221, "gap_ev": {"r2scan": 4.438, "hse06": 5.555, "dielectric_dependent_pbe0": 6.921, "dielectric_dependent_pbe0_with_vibrations": 6.838}, "cations": {"Si": {"anions_around": 4.0, "median_bond_angstrom": 1.623}, "Zr": {"anions_around": 6.0, "median_bond_angstrom": 2.112}}, "largest_force_left_ev_angstrom": 0.045, "structure_from_learned_potential": {"lattice_angstrom": [[11.593, 0.0, 0.0], [0.0, 11.593, 0.0], [0.0, 0.0, 11.593]], "sites_fractional": [["Si", 0.7999, 0.7415, 0.9022], ["O", 0.6613, 0.0625, 0.7415], ["O", 0.4703, 0.3164, 0.8787], ["Si", 0.6002, 0.7644, 0.6164], ["O", 0.4321, 0.9256, 0.4097], ["O", 0.803, 0.4672, 0.5743], ["O", 0.2818, 0.5355, 0.9447], ["O", 0.079, 0.1376, 0.641], ["O", 0.9155, 0.6261, 0.2065], ["O", 0.1853, 0.7729, 0.1609], ["O", 0.4134, 0.9808, 0.8155], ["O", 0.9975, 0.8923, 0.1711], ["O", 0.8426, 0.3744, 0.2949], ["O", 0.3568, 0.7257, 0.3434], ["Zr", 0.1052, 0.2838, 0.7282], ["Si", 0.4024, 0.7953, 0.4543], ["Zr", 0.0463, 0.6452, 0.7482], ["O", 0.9149, 0.3211, 0.7056], ["Si", 0.8292, 0.3318, 0.5968], ["Zr", 0.5932, 0.2452, 0.7882], ["O", 0.2311, 0.6865, 0.7623], ["Si", 0.0101, 0.2016, 0.1626], ["Zr", 0.7245, 0.1683, 0.0529], ["O", 0.3513, 0.6117, 0.1444], ["O", 0.2255, 0.2063, 0.8181], ["O", 0.5715, 0.2907, 0.4133], ["O", 0.7418, 0.851, 0.8318], ["Zr", 0.2667, 0.0562, 0.8902], ["O", 0.8747, 0.7896, 0.0144], ["O", 0.0276, 0.4188, 0.4108], ["O", 0.6736, 0.6475, 0.6387], ["O", 0.5881, 0.2483, 0.1439], ["Zr", 0.718, 0.0309, 0.5757], ["Si", 0.0262, 0.7121, 0.4904], ["O", 0.7051, 0.2605, 0.605], ["Zr", 0.8292, 0.9398, 0.1401], ["O", 0.2224, 0.0066, 0.3296], ["O", 0.5792, 0.4522, 0.5704], ["O", 0.353, 0.119, 0.0228], ["Zr", 0.3417, 0.8328, 0.732], ["Si", 0.1258, 0.47, 0.496], ["O", 0.1109, 0.722, 0.3824], ["Si", 0.2433, 0.6655, 0.9019], ["Zr", 0.8594, 0.4568, 0.1464], ["Zr", 0.7875, 0.6805, 0.3139], ["Zr", 0.1637, 0.9632, 0.1644], ["O", 0.4966, 0.2489, 0.6393], ["Zr", 0.8352, 0.0187, 0.8272], ["O", 0.1215, 0.1289, 0.1305], ["O", 0.1609, 0.3841, 0.597], ["Zr", 0.5778, 0.9493, 0.8745], ["Zr", 0.4104, 0.7884, 0.1051], ["Si", 0.5766, 0.3143, 0.5477], ["Zr", 0.4498, 0.2508, 0.0319], ["O", 0.9307, 0.5004, 0.983], ["O", 0.033, 0.3072, 0.897], ["O", 0.519, 0.885, 0.0107], ["O", 0.7527, 0.9939, 0.9874], ["O", 0.6823, 0.0791, 0.4236], ["O", 0.5835, 0.1341, 0.9389], ["O", 0.6882, 0.5869, 0.4168], ["O", 0.5155, 0.7346, 0.5088], ["O", 0.7048, 0.0639, 0.1945], ["O", 0.224, 0.5155, 0.41], ["O", 0.6964, 0.6595, 0.953], ["O", 0.8737, 0.0126, 0.6464], ["O", 0.3423, 0.7559, 0.9354], ["O", 0.4308, 0.1148, 0.2948], ["Zr", 0.0537, 0.9755, 0.6687], ["O", 0.3591, 0.9287, 0.1885], ["O", 0.3187, 0.8115, 0.5663], ["O", 0.524, 0.808, 0.7285], ["O", 0.7814, 0.339, 0.042], ["O", 0.0612, 0.5871, 0.5629], ["O", 0.7603, 0.8336, 0.2511], ["O", 0.8956, 0.7112, 0.4443], ["O", 0.1063, 0.6826, 0.9353], ["O", 0.193, 0.9465, 0.9964], ["O", 0.0393, 0.7964, 0.6051], ["O", 0.8985, 0.1277, 0.1149], ["O", 0.3484, 0.3845, 0.0897], ["O", 0.1166, 0.5583, 0.1358], ["O", 0.2102, 0.9428, 0.7426], ["Si", 0.3592, 0.9978, 0.3137], ["Zr", 0.8559, 0.3563, 0.8792], ["O", 0.8882, 0.2635, 0.4909], ["O", 0.815, 0.1823, 0.8831], ["O", 0.0853, 0.4938, 0.8023], ["O", 0.8917, 0.6796, 0.8136], ["Si", 0.9418, 0.3158, 0.3736], ["O", 0.0142, 0.3388, 0.1214], ["Zr", 0.5924, 0.1601, 0.3022], ["Si", 0.6218, 0.6143, 0.0655], ["Zr", 0.0293, 0.7176, 0.1012], ["Si", 0.6847, 0.5413, 0.5471], ["O", 0.9973, 0.9756, 0.8293], ["O", 0.7027, 0.3758, 0.8083], ["O", 0.6806, 0.8687, 0.5737], ["O", 0.5163, 0.5313, 0.0154], ["Si", 0.381, 0.5123, 0.0515], ["O", 0.0, 0.2109, 0.3038], ["O", 0.7106, 0.5536, 0.1561], ["Zr", 0.2236, 0.6313, 0.2813], ["Zr", 0.0941, 0.4462, 0.9883], ["O", 0.5608, 0.713, 0.1416]]}, "structure_after_r2scan": {"lattice_angstrom": [[11.716, 0.294, -0.04], [0.294, 11.274, -0.327], [-0.04, -0.327, 11.563]], "sites_fractional": [["Si", 0.7969, 0.7313, 0.8959], ["O", 0.6539, 0.0632, 0.7353], ["O", 0.4684, 0.3304, 0.8762], ["Si", 0.5963, 0.7733, 0.6253], ["O", 0.4087, 0.9356, 0.4412], ["O", 0.8048, 0.4652, 0.5471], ["O", 0.2938, 0.5312, 0.9403], ["O", 0.0941, 0.1231, 0.6617], ["O", 0.9238, 0.6241, 0.2136], ["O", 0.161, 0.7622, 0.1823], ["O", 0.396, 0.9992, 0.8341], ["O", 0.9959, 0.8997, 0.155], ["O", 0.854, 0.3586, 0.2793], ["O", 0.342, 0.7186, 0.3753], ["Zr", 0.1011, 0.2853, 0.7307], ["Si", 0.3838, 0.8029, 0.4812], ["Zr", 0.0518, 0.6325, 0.7478], ["O", 0.9171, 0.3314, 0.6913], ["Si", 0.8371, 0.3294, 0.5773], ["Zr", 0.598, 0.2586, 0.7872], ["O", 0.2297, 0.6739, 0.7529], ["Si", 0.0129, 0.1846, 0.1336], ["Zr", 0.7239, 0.1835, 0.0503], ["O", 0.353, 0.6391, 0.1389], ["O", 0.2066, 0.2497, 0.878], ["O", 0.577, 0.2969, 0.4062], ["O", 0.7389, 0.8442, 0.8292], ["Zr", 0.2446, 0.0724, 0.9336], ["O", 0.8674, 0.779, 0.0127], ["O", 0.0404, 0.3917, 0.3941], ["O", 0.6768, 0.6543, 0.6414], ["O", 0.5846, 0.257, 0.1454], ["Zr", 0.7193, 0.0328, 0.5709], ["Si", 0.0211, 0.7002, 0.496], ["O", 0.717, 0.259, 0.5897], ["Zr", 0.8298, 0.9403, 0.1303], ["O", 0.2169, 0.0291, 0.3301], ["O", 0.5848, 0.4627, 0.5646], ["O", 0.3562, 0.1336, 0.041], ["Zr", 0.3371, 0.843, 0.7546], ["Si", 0.1295, 0.4495, 0.4865], ["O", 0.1083, 0.7144, 0.3943], ["Si", 0.2491, 0.6578, 0.891], ["Zr", 0.8738, 0.4576, 0.1439], ["Zr", 0.7855, 0.6893, 0.3129], ["Zr", 0.1655, 0.9461, 0.1789], ["O", 0.5111, 0.2562, 0.6322], ["Zr", 0.8228, 0.0196, 0.8256], ["O", 0.1219, 0.1034, 0.0843], ["O", 0.1597, 0.3647, 0.5897], ["Zr", 0.569, 0.9652, 0.8727], ["Zr", 0.4138, 0.8113, 0.0839], ["Si", 0.5866, 0.3204, 0.5424], ["Zr", 0.4523, 0.2646, 0.0289], ["O", 0.9432, 0.5019, 0.9869], ["O", 0.003, 0.2949, 0.8841], ["O", 0.5209, 0.9173, 0.0177], ["O", 0.7439, 0.0015, 0.982], ["O", 0.6716, 0.0674, 0.4183], ["O", 0.5811, 0.1483, 0.9373], ["O", 0.6821, 0.6046, 0.4132], ["O", 0.4979, 0.7386, 0.5324], ["O", 0.7235, 0.0829, 0.1942], ["O", 0.2243, 0.4991, 0.4049], ["O", 0.7006, 0.644, 0.9436], ["O", 0.8757, 0.0107, 0.6466], ["O", 0.3541, 0.7451, 0.9151], ["O", 0.4327, 0.1065, 0.301], ["Zr", 0.052, 0.9622, 0.6877], ["O", 0.357, 0.9008, 0.2234], ["O", 0.2966, 0.8299, 0.5891], ["O", 0.5232, 0.8267, 0.7401], ["O", 0.779, 0.3552, 0.0343], ["O", 0.0556, 0.5688, 0.5576], ["O", 0.767, 0.8444, 0.25], ["O", 0.8924, 0.711, 0.4491], ["O", 0.1151, 0.6908, 0.93], ["O", 0.2528, 0.9216, 0.0304], ["O", 0.0358, 0.7822, 0.6191], ["O", 0.8995, 0.1266, 0.0808], ["O", 0.3539, 0.4023, 0.1036], ["O", 0.1247, 0.5421, 0.1183], ["O", 0.1952, 0.9424, 0.7905], ["Si", 0.3539, 0.0013, 0.3317], ["Zr", 0.8455, 0.3749, 0.8702], ["O", 0.8995, 0.2476, 0.4735], ["O", 0.7887, 0.1964, 0.8664], ["O", 0.0969, 0.4768, 0.8061], ["O", 0.8936, 0.6611, 0.8102], ["Si", 0.9518, 0.2926, 0.3554], ["O", 0.0256, 0.325, 0.1109], ["Zr", 0.5904, 0.1568, 0.2977], ["Si", 0.6287, 0.6157, 0.0614], ["Zr", 0.0261, 0.6992, 0.0938], ["Si", 0.6863, 0.5493, 0.538], ["O", 0.9816, 0.9672, 0.8415], ["O", 0.6951, 0.3965, 0.7939], ["O", 0.6717, 0.8713, 0.5715], ["O", 0.5241, 0.5267, 0.0233], ["Si", 0.3867, 0.5252, 0.0532], ["O", 0.0076, 0.1808, 0.2758], ["O", 0.7214, 0.5666, 0.157], ["Zr", 0.229, 0.6279, 0.2894], ["Zr", 0.1105, 0.4132, 0.9807], ["O", 0.5653, 0.7298, 0.1238]]}, "run_times": ["r²SCAN and HSE06 on the channel's crystal in our DFT code (8 atoms): 8 s on 16 vCPUs (Intel Xeon).", "melt, quench and vibrations of the glass with PET-MAD, 6 runs (105 atoms): 1,181 to 1,304 s each on 4 vCPUs (Intel Xeon).", "r²SCAN relaxation of the glass in our DFT code, 6 runs (105 atoms): 92 to 478 s each on 16 vCPUs (AMD EPYC, Intel Xeon).", "levels of the glass in our DFT code, once with HSE06 and twice with dielectric-dependent PBE0, 6 runs (105 atoms): 206 to 408 s each on 16 vCPUs (AMD EPYC, Intel Xeon).", "melt and quench of the insulator on the channel with PET-MAD, 10 runs (279 atoms): 1,068 to 6,969 s each on 16 vCPUs (AMD EPYC).", "r²SCAN relaxation of the stack in our DFT code, 10 runs (375 atoms): 215 to 533 s each on 16 vCPUs (AMD EPYC, Intel Xeon)."]}